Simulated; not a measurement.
{"formula": "Hf3FeIr2", "space_group": "Cmmm", "property": "Mössbauer parameters", "of": {"nucleus": "193Ir"}, "method": {"name": "r²SCAN", "program": "dft", "known_error": "These runs use the DFT code's usual PAW data, as the ground state did."}, "notes": ["The hyperfine field rests on the calculated magnetic order, leaves out its orbital and dipolar parts, which can be as large, and isn't given as a value. It has hardly been tested at this nucleus, and may be several times off.", "Spin–orbit coupling is left out, which can move the gradients at and beside Hf and Ir. In our tests it moved some heavy elements' by next to nothing, and Bi's in Bi₂Se₃ by over half.", "The gradients are those of the magnetic state, whose order, uneven filling of the orbitals or slight distortion can give a site a gradient or an asymmetry that the structure's symmetry forbids.", "The remaining notes are on the crystal's structure and ground state.", "r²SCAN puts the magnetic metals Cr, Fe and Co too low in energy beside many of their compounds, so one that has been made can seem unstable, most of all where that element is among its competing phases.", "r²SCAN can give a metal moments that are too large, or that the real one lacks, and can choose the wrong order."], "caution": "Some of these results are doubtful; see the notes after them.", "structure": {"cell": {"a": 4.563, "b": 13.696, "c": 6.5}, "sites": [["Hf", "4k", 0, 0, 0.2459], ["Hf", "8n", 0, 0.3308, 0.2425], ["Fe", "4i", 0, 0.1648, 0], ["Ir", "2b", 0.5, 0, 0], ["Ir", "2c", 0.5, 0, 0.5], ["Ir", "4j", 0, 0.1653, 0.5]], "relaxed_in": "r²SCAN", "starting_structure": "a calculated one from the Alexandria database"}, "values": {"sites": {"Ir1": {"isomer_shift_mm_per_s": 1.93, "quadrupole_splitting_mm_per_s": 2.87, "Vzz_1e21_V_per_m2": 18.5, "asymmetry": 0.11, "Vzz_axis": "along c", "contact_hyperfine_field_T": null}, "Ir2": {"isomer_shift_mm_per_s": 1.11, "quadrupole_splitting_mm_per_s": 0.11, "contact_hyperfine_field_T": null}, "Ir3": {"isomer_shift_mm_per_s": 1.53, "quadrupole_splitting_mm_per_s": -2.37, "Vzz_1e21_V_per_m2": -15.4, "asymmetry": 0.05, "Vzz_axis": "along c", "contact_hyperfine_field_T": null}}, "mean_isomer_shift_mm_per_s": 1.52}, "ground_state": {"method": "r²SCAN", "program": "dft", "energy_above_hull_meV_per_atom": 49, "magnetic_order": "ferromagnetic"}, "notes_on_the_results": {"notes": ["The parameters are for atoms at rest. Velocities are for the γ ray of 73 keV. The splitting has the sign of eQVzz, for the ground level's tabulated quadrupole moment Q of +751 mb (Stone, IAEA, INDC(NDS)-0833, 2021). A site's number counts its element's sites in the structure's order.", "At Ir1 the calculation gives a contact hyperfine field of +78.7 T, counted as positive along the crystal's net spin moment.", "At Ir2, a coarser mesh of k-points changes the quadrupole splitting by 0.04 mm/s.", "So its gradient, in 10²¹ V/m², isn't given as a value: Vzz = +0.63 along a and η = 0.94.", "At Ir2 the calculation gives a contact hyperfine field of +59.6 T, counted as positive along the crystal's net spin moment.", "At Ir3 the calculation gives a contact hyperfine field of +88.6 T, counted as positive along the crystal's net spin moment.", "By Löwdin's projections in the DFT code, Ir1's d orbitals hold 7.92 electrons, and dxy + dx²−y² − (dxz + dyz)/2 − dz² is −0.05, with z along the axis of Vzz; Ir2's d orbitals hold 8.04 electrons, and dxy + dx²−y² − (dxz + dyz)/2 − dz² is +0.01, with z along the axis of Vzz; Ir3's d orbitals hold 7.98 electrons, and dxy + dx²−y² − (dxz + dyz)/2 − dz² is +0.04, with z along the axis of Vzz. These counts move charge from anions to cations, so they compare only between sites with like neighbours, and to about 0.03 electron. A positive imbalance makes Vzz more positive, but uneven p orbitals, which aren't counted, often outweigh it.", "The isomer shift is against Ir metal, from the density at the nucleus by a straight line that is fitted to the measured shifts of 7 sites. So few sites make the known error itself unsure, and five of them are complex ions, which we calculated in salts of our own choice."]}, "run_times": {"this_property": ["r²SCAN single point with electric field gradients (12 atoms, 900 k-points, spin-polarised): 3.6 min on 16 vCPUs (Intel Xeon).", "r²SCAN single point with electric field gradients on a coarser k-mesh as a check (12 atoms, 432 k-points, spin-polarised): 3.0 min on 16 vCPUs (Intel Xeon).", "r²SCAN single point (12 atoms, 432 k-points, spin-polarised): 3.1 min on 16 vCPUs (Intel Xeon).", "Together these used 2.6 vCPU-hours."]}}